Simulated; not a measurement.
{"formula": "GeSiS3", "space_group": "P2_1/c", "property": "lattice thermal conductivity", "of": {"temperature_K": 600}, "method": {"name": "the phonons' Boltzmann equation with three-phonon, four-phonon and isotope scattering, and wave-like tunnelling between branches, on forces from r²SCAN+rVV10", "program": "The DFT code, phono3py 4.13 and FourPhonon 1.3, with our own scripts for the force constants", "known_error": "In our test of r²SCAN+rVV10 near 300 K on 14 crystals of layers or chains, and none of molecules, it was typically a factor of 1.4 from the measured value, and mostly too high."}, "notes": ["The crystal is taken as perfectly ordered, and any mixing of its elements on one kind of site, as in a solid solution, would usually lower the conductivity, and greatly if their masses differ widely.", "The conductivity is a mean over directions, for the perfect lattice as it is at 0 K, whether or not that survives to this temperature.", "The force constants were fitted to the forces in 70 randomly displaced supercells, with Born charges found by perturbation theory with r²SCAN.", "Across weak bonds the value is the least sure: in three layered crystals, other random supercells moved it by 11 to 24%, and the ratio of the best direction to the worst by up to 37%.", "The strongest bonds set the cubic forces' share, which says little of a loosely held atom.", "The carriers' medians are weighted by the heat that each mode carries, and that of the free path needn't be the product of the other two. These medians follow whichever modes still carry the heat, so more scattering can raise them.", "The carriers' speed along a direction is only its part that way, and the figures that name no direction are of the mean.", "Branches are counted from the lowest at each wavevector.", "The phonons' mesh has 315 wavevectors, and a listed mode's share of the heat is that of all its equivalent wavevectors together. The modes nearest Γ also stand for the longer waves that the mesh misses, so their shares, and those of the lowest frequencies, depend on the mesh. The four-phonon rates are sampled at random, so the lifetime and share of a mode that is scattered mostly that way can be far off.", "Tunnelling between branches is in the conductivity, and is left out of the shares of the heat and of the medians.", "The grains' walls are taken to scatter every phonon. The values by axis within one grain have the bulk crystal's tunnelling.", "An element's sites are numbered in the order in which the structure lists them.", "Wavevectors q are in the reciprocal axes of the conventional cell.", "The remaining notes are on the crystal's structure and ground state.", "The gap in r²SCAN+rVV10 is typically 20 to 30% too narrow, by our tests."], "caution": "Some of these results are doubtful; see the notes after them.", "values": {"conductivity_W_per_m_K": 0.98, "conductivity_by_axis_W_per_m_K": {"a": 0.64, "b": 0.63, "c": 1.8}, "principal_conductivities_W_per_m_K": [0.54, 0.63, 1.8], "isotopically_pure_conductivity_W_per_m_K": 0.98, "conductivity_in_100_nm_grains_W_per_m_K": 0.83, "conductivity_by_axis_within_one_100_nm_grain_W_per_m_K": {"a": 0.51, "b": 0.56, "c": 1.5}, "frequency_below_which_heat_is_carried_in_100_nm_grains_cm-1": {"50%": 39, "90%": 390}, "percent_of_heat_by_the_lowest_three_branches_in_100_nm_grains": 63, "lattice_thermal_diffusivity_mm2_per_s": 0.57, "isochoric_heat_capacity_MJ_per_m3_K": 1.71, "heat_carriers": {"median_free_path_nm": 14, "median_speed_km_per_s": 2.1, "median_lifetime_ps": 6.0, "percent_of_heat_capacity_that_carries_half_the_heat": 0.62}, "heat_carriers_along_the_best_direction": {"median_speed_km_per_s": 1.8, "median_lifetime_ps": 4.8, "percent_of_heat_capacity_that_carries_half_the_heat": 0.79}, "heat_carriers_along_the_worst_direction": {"median_speed_km_per_s": 1.6, "median_lifetime_ps": 13, "percent_of_heat_capacity_that_carries_half_the_heat": 0.13}, "frequency_below_which_heat_is_carried_cm-1": {"50%": 36, "90%": 253}, "percent_of_heat_by_frequency_cm-1": {"0 to 100": 79, "100 to 200": 9, "200 to 300": 3, "300 to 400": 2, "400 to 500": 2, "500 to 600": 4, "over 600": 1}, "percent_of_heat_by_branch": {"1": 23, "2": 25, "3": 22, "4": 2, "5": 1, "6": 1, "7 to 60": 26}, "modes_that_carry_the_most_heat": [{"branch": 3, "at": "q = (0, 0, 1/9)", "equivalent_wavevectors": 2, "frequency_cm-1": 32, "speed_km_per_s": 4.9, "lifetime_ps": 14, "percent_of_heat": 4.0}, {"branch": 1, "at": "q = (0, 0, 1/9)", "equivalent_wavevectors": 2, "frequency_cm-1": 14, "speed_km_per_s": 2.5, "lifetime_ps": 45, "percent_of_heat": 3.4}, {"branch": 3, "at": "q = (1/7, 0, −1/9)", "equivalent_wavevectors": 2, "frequency_cm-1": 34, "speed_km_per_s": 4.6, "lifetime_ps": 9.0, "percent_of_heat": 2.6}, {"branch": 2, "at": "q = (0, 1/5, 1/9)", "equivalent_wavevectors": 4, "frequency_cm-1": 23, "speed_km_per_s": 2.6, "lifetime_ps": 16, "percent_of_heat": 2.4}, {"branch": 2, "at": "q = (1/7, 0, 0)", "equivalent_wavevectors": 2, "frequency_cm-1": 16, "speed_km_per_s": 2.1, "lifetime_ps": 33, "percent_of_heat": 2.1}, {"branch": 3, "at": "q = (1/7, 0, 1/9)", "equivalent_wavevectors": 2, "frequency_cm-1": 36, "speed_km_per_s": 4.0, "lifetime_ps": 13, "percent_of_heat": 2.1}, {"branch": 3, "at": "q = (1/7, 0, 0)", "equivalent_wavevectors": 2, "frequency_cm-1": 21, "speed_km_per_s": 2.8, "lifetime_ps": 18, "percent_of_heat": 2.0}, {"branch": 1, "at": "q = (1/7, 1/5, −1/9)", "equivalent_wavevectors": 4, "frequency_cm-1": 21, "speed_km_per_s": 2.3, "lifetime_ps": 16, "percent_of_heat": 1.9}], "heat_capacity_weighted_anharmonic_linewidth_percent_of_frequency": 4.7, "cubic_forces_at_classical_thermal_displacements_percent_of_harmonic": 23, "four_phonon_percent_of_heat_carrying_phonons_scattering": 20, "tunnelling_percent_of_conductivity": 19}, "structure": {"cell": {"a": 7.05, "b": 10.491, "c": 6.562, "beta": 107.14}, "sites": [["Ge", "4e", 0.1244, 0.0429, 0.2774], ["Si", "4e", 0.3083, 0.7245, 0.4861], ["S", "4e", 0.0492, 0.664, 0.9], ["S", "4e", 0.2169, 0.5296, 0.4398], ["S", "4e", 0.5084, 0.7355, 0.8039]], "relaxed_in": "r²SCAN+rVV10", "starting_structure": "a calculated one from the Alexandria database"}, "ground_state": {"method": "r²SCAN+rVV10", "program": "dft", "energy_above_hull_meV_per_atom": 26, "magnetic_order": "none"}, "notes_on_the_results": {"notes": ["The direction of the lowest principal value lies along the normal to b and c.", "The conductivity would be 22% higher without four-phonon scattering, and unchanged in the relaxation-time approximation.", "Our own correction for the longest sound waves, which phono3py's mesh samples poorly, gives 13% of the conductivity.", "Tunnelling isn't calculated again for the mean values without four-phonon scattering, with one isotope of each element and in grains, but is held at 0.19 W/(m K).", "By the fitted force constants, the lowest optical mode at Γ is 55 cm⁻¹, with 68% of its kinetic energy on Ge and 31% on S (14% on S2); and the lowest mode of the waves that double the cell, at q = (0, 1/2, 0), is 31 cm⁻¹, with 49% of its kinetic energy on S (21% on S3 and 14% on S2), 35% on Ge and 16% on Si. Under 40 cm⁻¹ the fit can be off by tens of cm⁻¹, and can hide a weak instability.", "At 600 K its phonons are strongly damped. Heat then also shifts their frequencies, which is left out, and can change the value by a third or more.", "A separate calculation of its harmonic spectrum, by frozen waves, found no imaginary mode at its own wavevectors."]}, "run_times": {"this_property": ["Drawing of randomly displaced supercells: 1 s on 4 vCPUs (AMD EPYC).", "r²SCAN+rVV10 single point, 74 runs: from 9 s (60 atoms, 4 k-points) to 40 s (100 atoms, 6 k-points) on 16 vCPUs (AMD EPYC), summing to 22 min.", "r²SCAN DFPT permittivity and Born charges with their ground state (20 atoms, 32 k-points, further k-points of its own for the field's response): 4 s on one H100 GPU.", "phono3py and FourPhonon, phonon Boltzmann transport with three-phonon scattering and randomly sampled four-phonon processes, after a fit of force constants to given forces (20 atoms, 315 three-phonon q-points): 6.2 min on 16 vCPUs (AMD EPYC).", "Together these used 7.7 vCPU-hours and 4 s of an H100."]}}